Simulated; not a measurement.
{"material": "amorphous Sn₇₁Mg₂₂Ga₇ oxide", "nominal_atomic_percent": {"Ga": 2.55, "Mg": 8.01, "O": 63.57, "Sn": 25.87}, "how_its_cells_were_made": "The learned potential PET-MAD-S 1.6 cooled 6 melts of about 99 atoms (starting temperature 3400 to 3700 K) at 75 to 82 K/ps, with its pressure corrected to DFT's, to 45% of their starting temperature, and then to 300 K in a few ps. VASP, in r²SCAN+rVV10 without spin, then relaxed each glass's atoms and volume at 0 K. Springs kept the hot anions from pairing. So fast a quench leaves more disorder than a real glass has, and the composition may really crystallise or unmix.", "cell": "Number 3 of 6. One cell's values scatter about the glass's.", "atoms_in_the_cell": {"Ga": 4, "Mg": 8, "O": 64, "Sn": 25}, "structure": {"method": "A learned potential's quench, last relaxed in r²SCAN+rVV10 by our DFT code.", "cubic_cell_side_angstrom": 10.704, "positions_angstrom": {"Ga": [[10.04, 0.11, 1.15], [1.07, 6.36, 5.08], [0.68, 3.84, 6.03], [3.27, 4.36, 7.66]], "Mg": [[2.81, 1.68, 6.27], [2.13, 0.04, 0.88], [5.74, 1.62, 0.96], [5.7, 6.85, 4.3], [8.3, 0.94, 9.62], [8.21, 9.37, 4.07], [8.69, 4.18, 4.43], [3.45, 3.07, 10.7]], "O": [[6.87, 8.45, 8.53], [7.31, 2.13, 2.07], [5.36, 6.24, 2.05], [2.05, 5.11, 6.02], [8.96, 7.51, 4.15], [0.61, 10.05, 4.76], [9.17, 10.49, 2.76], [8.66, 9.01, 6.2], [8.89, 0.89, 4.99], [5.15, 3.68, 1.11], [1.73, 3.01, 7.35], [3.03, 9.99, 2.53], [2.97, 5.01, 0.5], [7.83, 6.0, 7.77], [9.54, 3.75, 6.42], [7.17, 3.16, 7.66], [0.67, 9.19, 1.24], [8.79, 9.82, 10.55], [10.57, 0.6, 7.14], [3.22, 0.53, 4.8], [2.77, 3.12, 2.69], [4.61, 5.14, 4.29], [0.02, 4.19, 1.18], [1.23, 6.9, 10.59], [5.38, 9.05, 0.32], [3.3, 7.65, 1.34], [2.57, 0.67, 8.01], [7.59, 0.56, 7.68], [7.83, 4.09, 10.41], [5.53, 0.19, 2.51], [7.3, 5.51, 5.03], [9.71, 2.87, 3.2], [5.37, 6.09, 9.82], [6.36, 1.27, 9.89], [9.35, 1.64, 0.39], [10.54, 7.17, 6.23], [4.16, 7.72, 8.27], [1.05, 2.47, 4.74], [2.18, 8.95, 6.51], [9.52, 2.33, 8.63], [4.21, 3.21, 8.93], [1.56, 2.88, 10.05], [10.3, 5.17, 8.95], [10.18, 6.81, 1.74], [7.9, 4.9, 2.3], [2.47, 5.57, 8.79], [0.64, 0.17, 10.13], [3.69, 1.32, 0.91], [7.68, 6.9, 0.44], [1.51, 7.76, 3.96], [4.93, 5.14, 6.98], [4.33, 8.3, 4.11], [5.06, 10.53, 7.54], [4.64, 2.5, 6.47], [0.85, 1.05, 2.15], [6.36, 7.7, 6.14], [10.62, 5.0, 4.41], [7.34, 2.82, 5.08], [5.13, 2.43, 3.83], [1.99, 5.55, 2.88], [6.62, 10.33, 4.91], [6.85, 8.23, 2.87], [2.57, 8.99, 9.78], [10.27, 8.61, 8.38]], "Sn": [[3.89, 4.85, 2.41], [7.2, 8.7, 10.45], [3.4, 6.89, 10.11], [5.66, 3.91, 5.42], [8.49, 6.92, 6.01], [2.61, 9.36, 4.5], [4.88, 8.87, 2.24], [10.52, 0.97, 3.86], [5.57, 1.93, 8.21], [0.53, 8.78, 9.99], [8.85, 3.24, 1.37], [3.7, 1.28, 2.97], [0.01, 9.29, 6.57], [6.83, 1.29, 3.8], [0.85, 1.6, 8.7], [6.77, 9.66, 6.81], [6.4, 5.21, 0.65], [8.38, 6.88, 2.38], [0.88, 3.8, 2.99], [1.06, 4.83, 10.19], [5.86, 6.68, 7.89], [8.65, 4.26, 8.53], [1.34, 7.33, 1.99], [8.78, 1.85, 6.72], [3.37, 9.56, 8.03]]}}, "density": {"method": "The volume that VASP's r²SCAN+rVV10 gave after the learned potential's quench.", "known_error": "It was 4% from the measured density (root mean square) in 45 oxide glasses and dense films.", "g_per_cm3": 6.05}, "thermal_conductivity": {"method": "Calculated by the harmonic theory of Allen and Feldman, in r²SCAN+rVV10 without spin, by our plane-wave PAW DFT code. That relaxed the cell's atoms again at its volume, to 0.003 eV/Å, and found its force constants by perturbation theory, at 500 eV and Γ. They were interpolated to 4×4×4 wavevectors, with the long-ranged forces of the Born charges. A mode's diffusivity sums its couplings to the others by the heat flux, and we gave that sum's delta function a Gaussian's standard deviation of 1.1 meV, which is four spacings of the lower half of the modes. The modes have Bose–Einstein statistics, and the structure is frozen at every temperature. Anharmonicity, the long free paths of sound waves, any electrons' heat and a film's interfaces are left out.", "known_error": "It usually reads low, and it failed its check on films. For about 55 bulk oxide glasses at room temperature, it gave a median 0.8 of the measured value, and 0.65 to 1.1 for eight in ten. About a quarter of those were measured as diffusivities, which we multiplied by our own heat capacities. For 19 oxide and nitride films the median was 0.8 too, but that range was 0.5 to 1.6, and it predicted the changes between one laboratory's films no better than assuming none. In–Zn and In–Ga–Zn oxides read 0.45 to 0.75, and no oxide of Hf or Zr could be checked. Other temperatures are nearly unchecked, and the cold values can be much lower still, as Si₃N₄'s was at 100 K.", "cautions": ["Some of these results are doubtful; see the notes after them."], "at_300_k_w_per_m_k": 0.854, "along_x_y_and_z_at_300_k_w_per_m_k": [0.866, 0.852, 0.845], "by_temperature_w_per_m_k": {"100 K": 0.43, "150 K": 0.595, "200 K": 0.713, "250 K": 0.796, "300 K": 0.854, "400 K": 0.926, "500 K": 0.966, "600 K": 0.989}, "notes_on_the_results": {"cautions": ["In this cell, the Bragg reflections are near or over our limit for a glass, so there may be some crystalline order."]}}, "dielectric_response": {"method": "Perturbation theory in r²SCAN+rVV10 by our DFT code, on a shifted 2×2×2 mesh, with the ions' part from the harmonic modes at Γ. One soft mode can dominate that part in a cell.", "known_error": "These weren't themselves checked against measurements. In 356 oxide cells both constants were a median 2% above those of a method in VASP, whose static constant erred by about 25% against measured oxides. That one was 1.6 to 1.8 times too high for five of nine films with much La or Zr, and only 0.4 to 0.6 of the four highest measured constants, those of Nb₂O₅, SrTa₂O₆, LaLuO₃ and a bismuth borate.", "electronic_dielectric_constant": 4.05, "static_dielectric_constant": 14.1, "mean_born_charges_e": {"Ga": 3.15, "Mg": 2.11, "O": -2.06, "Sn": 4.08}}, "run_times": ["r²SCAN+rVV10 relaxation, perturbation theory with a field and Allen–Feldman sums in our DFT code (101 atoms): 649 s on 16 vCPUs (AMD EPYC)."]}